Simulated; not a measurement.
{"formula": "C15H9BrN6O8", "space_group": "P-1", "property": "Bader charges", "method": {"name": "r²SCAN+rVV10, with Bader's analysis of the density", "program": "our DFT code", "known_error": "In our tests on over 100 crystals, our DFT code's and VASP's mean charges of an element differed by 0.01 e in the median, and by about 0.3 e at most, in perchlorates, where our DFT code's match a calculation with all the electrons."}, "notes": ["Sites are numbered by element in the order of the structure's list, and are given only where an element's atoms differ by 0.05 e or more.", "A Bader charge is not an oxidation state: in a salt it's usually smaller, and in an alloy it also counts how the atoms share the space.", "Our own script averages the atoms' charges, and gives any maximum of the density on a bond between two like atoms of a non-metal or metalloid to those atoms."], "caution": "The crystal's structure or ground state is in some doubt; see the notes after the results.", "structure": {"cell": {"a": 7.076, "b": 9.601, "c": 12.912, "alpha": 94.22, "beta": 104.96, "gamma": 102.97}, "sites": [["C", "2i", -0.0004, 0.3408, 0.392], ["C", "2i", 0.007, 0.7675, 0.1024], ["C", "2i", 0.0417, 0.5485, 0.1767], ["C", "2i", 0.0569, 0.3416, 0.8402], ["C", "2i", 0.1128, 0.438, 0.3473], ["C", "2i", 0.1687, 0.7625, 0.0615], ["C", "2i", 0.1974, 0.6327, 0.7659], ["C", "2i", 0.1966, 0.5421, 0.1286], ["C", "2i", 0.2617, 0.6502, 0.0708], ["C", "2i", 0.3432, 0.9885, 0.376], ["C", "2i", 0.356, 0.8103, 0.6673], ["C", "2i", 0.368, 0.133, 0.4114], ["C", "2i", 0.3904, 0.9568, 0.7052], ["C", "2i", 0.4577, 0.9408, 0.3158], ["C", "2i", 0.4805, 0.7657, 0.6117], ["H", "2i", 0.0362, 0.3002, 0.4684], ["H", "2i", 0.0652, 0.1444, 0.9084], ["H", "2i", 0.1761, 0.3381, 0.8019], ["H", "2i", 0.2693, 0.4989, 0.3745], ["H", "2i", 0.2775, 0.1657, 0.4601], ["H", "2i", 0.3277, 0.6431, 0.8339], ["H", "2i", 0.385, 0.6471, 0.0365], ["H", "2i", 0.442, 0.8268, 0.2934], ["H", "2i", 0.4538, 0.6512, 0.5852], ["O", "2i", 0.0855, 0.9471, 0.743], ["O", "2i", 0.1147, 0.9216, 0.4732], ["O", "2i", 0.1823, 0.7523, 0.3798], ["O", "2i", 0.2119, 0.9981, 0.0291], ["O", "2i", 0.2183, 0.3133, 0.1674], ["O", "2i", 0.346, 0.8595, 0.9457], ["O", "2i", 0.3435, 0.1249, 0.8247], ["O", "2i", 0.4227, 0.4266, 0.0846], ["N", "2i", 0.0125, 0.548, 0.7515], ["N", "2i", 0.1914, 0.704, 0.6811], ["N", "2i", 0.2009, 0.8794, 0.4111], ["N", "2i", 0.2478, 0.8828, 0.0077], ["N", "2i", 0.2632, 0.0127, 0.7624], ["N", "2i", 0.2875, 0.4187, 0.1288], ["Br", "2i", 0.373, 0.3803, 0.6455]], "relaxed_in": "r²SCAN+rVV10", "starting_structure": "a measured one from the Crystallography Open Database"}, "values": {"mean_charges_e": {"C": 0.26, "H": 0.19, "O": -0.47, "N": -0.19, "Br": -0.73}, "charges_of_unlike_sites_e": {"C1": 0.39, "C2": 0.03, "C3": 0.4, "C4": 0.03, "C5": 0.39, "C6": 0.22, "C7": 1.11, "C8": 0.27, "C9": 0.06, "C10": 0.23, "C11": 0.4, "C12": 0.04, "C13": 0.28, "C14": 0.06, "C15": 0.04, "H1": 0.21, "H2": 0.18, "H3": 0.17, "H4": 0.2, "H5": 0.16, "H6": 0.24, "H7": 0.18, "H8": 0.19, "H9": 0.15, "O1": -0.47, "O2": -0.47, "O3": -0.49, "O4": -0.44, "O5": -0.45, "O6": -0.48, "O7": -0.47, "O8": -0.5, "N1": -1.36, "N2": -1.36, "N3": 0.38, "N4": 0.4, "N5": 0.4, "N6": 0.4}, "mean_basin_volumes_Å3": {"C": 9.7, "H": 4.9, "O": 15.8, "N": 8.1, "Br": 40.8}}, "ground_state": {"method": "r²SCAN+rVV10", "program": "our DFT code", "energy_above_hull_meV_per_atom": 562, "magnetic_order": "none"}, "notes_on_the_results": {"notes": ["The remaining notes are on the crystal's structure and ground state.", "In our tests on crystals of molecules, so narrow a gap in r²SCAN+rVV10 was typically 25 to 40% narrower than HSE06's, which may itself be too narrow."]}, "run_times": {"this_property": ["Our DFT code, r²SCAN+rVV10 single point with Bader charges (78 atoms, 56 k-points): 88 s on 16 vCPUs (Intel Xeon)."]}}